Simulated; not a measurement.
{"formula": "Pb3O4", "space_group": "P4_2/mbc", "property": "an insulator's band gap by Slater's half-occupation idea, a semilocal stand-in for GW", "method": {"name": "the DFT-1/2 method, starting from the crystal as relaxed in r²SCAN", "program": "VASP 6.6.1; Quantum ESPRESSO 7.5 for the free atoms' tabulated potentials", "run_in": "PBEsol-1/2", "in_general": "Ferreira, Marques and Teles's method (2008) adds to PBEsol the change in an atom's potential on losing half an electron, cut off to give the widest gap. It is self-consistent, without spin–orbit coupling. Against Tran and Blaha's measured gaps (2017), ours average 0.3 eV too wide for 32 semiconductors (at worst 1.0), and too narrow for five wide-gap oxides (0.5), seven wide-gap halides (1.0), and copper(I) oxide and halides (0.9). Quantum ESPRESSO's atomic code gives that change in the potential, and VASP the levels. Our own scripts trim the change, add it to the PAW data, choose the shells and radii, and find the band edges.", "caveats": ["Its base functional and its rule for d shells were kept here partly because the alternatives overshot measured gaps further, and this crystal may have been among those compared."]}, "caution": "Some of these results are doubtful; see the notes after them.", "values": {"band_gap_in_PBEsol-1/2_in_eV": 1.93, "excess_of_the_least_direct_gap_over_the_band_gap_in_PBEsol-1/2_in_eV": 0.04}, "structure": {"cell": {"a": 8.902, "c": 6.631}, "sites": [["Pb", "4d", 0, 0.5, 0.25], ["Pb", "8h", 0.1453, 0.1641, 0], ["O", "8g", 0.3289, 0.8289, 0.25], ["O", "8h", 0.0945, 0.6342, 0]], "relaxed_in": "r²SCAN", "starting_structure": "a measured one from the Crystallography Open Database"}, "notes_on_the_results": {"notes": ["Band gap in PBEsol-1/2, by VASP, on the structure that r²SCAN gave: 1.93 eV, indirect, from M to Γ. The least direct gap is 1.96 eV, at Γ.", "In plain PBEsol, the valence top's projection on the atoms' orbitals is 61% O p, 26% Pb s and 10% Pb p. Half an electron was taken from each of O 2p and Pb 6s.", "The radii were scanned on a coarser k-mesh, where plain PBEsol gives a gap of 1.18 eV. Each shell was scanned with the other kept shells corrected. With O 2p's potential cut off at 1.14, 1.33 and 1.56 Å, the gap is 1.85, 1.93 and 1.83 eV, against 1.27 without it, so 1.32 Å was taken, at the peak of a curve through those. With Pb 6s's potential cut off at 2.18, 2.55 and 2.99 Å, the gap is 1.89, 1.93 and 1.82 eV, against 1.77 without it, so 2.47 Å was taken, at the peak of a curve through those.", "With the correction, the projection is 56% O p and 33% Pb s at the valence top, and 43% Pb s, 38% O p and 11% Pb p at the conduction bottom. Both edges have much O p in them. The correction lowers all of a shell's orbitals alike, so the method is unreliable for such a gap.", "Band gap in r²SCAN itself, by our DFT code in the ground state: 1.52 eV, indirect, from M to Γ."], "on_the_method": {"caveats": ["With the correction, the projection is 56% O p and 33% Pb s at the valence top, and 43% Pb s, 38% O p and 11% Pb p at the conduction bottom. Both edges have much O p in them. The correction lowers all of a shell's orbitals alike, so the method is unreliable for such a gap."]}}, "run_times": {"this_calculation": ["VASP, PBEsol-1/2 ground state and band-edge search, with the coarser runs that choose the correction (28 atoms, 16 k-points): 37 min on 16 vCPUs (AMD EPYC)."]}}